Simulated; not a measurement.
{"formula": "TiF3", "space_group": "Cmmm", "property": "Bader charges", "method": {"name": "r²SCAN+U (U = 1.4 eV on Ti), with Bader's analysis of the density", "program": "our DFT code", "known_error": "In our tests on over 100 crystals, our DFT code's and VASP's mean charges of an element differed by 0.01 e in the median, and by about 0.3 e at most, in perchlorates, where our DFT code's match a calculation with all the electrons."}, "notes": ["A Bader charge is not an oxidation state: in a salt it's usually smaller, and in an alloy it also counts how the atoms share the space.", "Our own script averages the atoms' charges, and gives any maximum of the density on a bond between two like atoms of a non-metal or metalloid to those atoms.", "The remaining notes are on the crystal's structure and ground state.", "In our tests on five chlorides and bromides, the gap in r²SCAN with a U was up to 1.5 eV too narrow. We have tested no fluoride, whose gap may be several eV too narrow.", "r²SCAN+U can choose the wrong magnetic order, or give one to a crystal that really has none.", "A U can give moments to a compound with one d electron that really has none, as it does the metal SrVO₃, and VO₂, whose ions really pair.", "With a U, an order of the d orbitals can distort a crystal far more than it really does."], "caution": "The crystal's structure or ground state is in some doubt; see the notes after the results.", "structure": {"cell": {"a": 5.421, "b": 5.709, "c": 3.971}, "sites": [["Ti", "2a", 0, 0, 0], ["F", "2d", 0, 0, 0.5], ["F", "4e", 0.25, 0.25, 0]], "relaxed_in": "r²SCAN+U (U = 1.4 eV on Ti)", "starting_structure": "a calculated one from the Alexandria database"}, "values": {"mean_charges_e": {"Ti": 2.26, "F": -0.75}, "mean_basin_volumes_Å3": {"Ti": 8.0, "F": 15.9}}, "ground_state": {"method": "r²SCAN+U", "program": "our DFT code", "energy_above_hull_meV_per_atom": 19, "magnetic_order": "antiferromagnetic"}, "notes_on_the_results": {"notes": ["The basins leave out 9% of the cell, where the density is under 0.001 electrons per bohr³.", "The remaining notes are on the crystal's structure and ground state.", "The crystal's relaxation began in space group R-3m with 4 atoms in the primitive cell, and didn't keep that symmetry.", "The crystal lies 19 meV per atom above another structure of this formula, one from the Materials Project in space group C2/c.", "The pattern of the opposed spins is in doubt, since the order that was lowest in rougher runs seems to lack a change of structure by which the ground state gained."]}, "run_times": {"this_property": ["Our DFT code, r²SCAN+U single point with Bader charges (16 atoms, 216 k-points, spin-polarised): 10 s on 16 vCPUs (AMD EPYC)."]}}